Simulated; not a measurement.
{"formula": "OsBr3Cl2", "space_group": "P-1", "property": "band gap", "method": {"name": "HSE06, without phonons or spin–orbit coupling", "program": "dft", "known_error": "In our one test on a magnet of a 4d or 5d metal HSE06's gap was about 2 eV wider than the measured one, and in 44 magnetic insulators of 3d metals it missed by 0.7 eV on average."}, "notes": ["Whether the gap is direct is judged in the zone of the magnetic cell, which is twice as large as the crystal's primitive cell and folds its bands.", "Spin–orbit coupling, which is left out, may change this gap.", "The remaining notes are on the crystal's structure and ground state.", "The magnetic orders were compared without spin–orbit coupling, which is strong on Os, and can change which is lowest.", "r²SCAN+rVV10 can choose the wrong magnetic order, or give one to a crystal that really has none."], "structure": {"cell": {"a": 6.344, "b": 7.115, "c": 7.998, "alpha": 76.47, "beta": 74.97, "gamma": 70.92}, "sites": [["Os", "2i", 0.1018, 0.1643, 0.2857], ["Br", "2i", 0.1755, 0.0574, 0.5999], ["Br", "2i", 0.3661, 0.3577, 0.2129], ["Br", "2i", 0.3974, 0.8648, 0.2066], ["Cl", "2i", 0.0019, 0.2408, 0.023], ["Cl", "2i", 0.1921, 0.5714, 0.6184]], "relaxed_in": "r²SCAN+rVV10", "starting_structure": "a calculated one from the Alexandria database"}, "values": {"band_gap_eV": 1.48, "gap_type": "indirect, but nearly direct", "least_direct_gap_eV": 1.49, "band_gap_with_spin_orbit_eV": null}, "ground_state": {"method": "r²SCAN+rVV10", "program": "dft", "energy_above_hull_meV_per_atom": 3, "band_gap_eV": 0.69, "band_gap_with_spin_orbit_eV": 0.56, "magnetic_order": "antiferromagnetic"}, "notes_on_the_results": {"notes": ["HSE06 with spin–orbit coupling isn't set up here for magnets. The change that the coupling makes in r²SCAN+rVV10 would leave a gap of 1.35 eV, but what it does to this partly filled shell there needn't hold in HSE06."]}, "run_times": {"this_property": ["HSE06 single point with band energies (24 atoms, 12 k-points, bands at 6 k-points, spin-polarised): 78 s on 32 vCPUs (Intel Xeon)."]}}